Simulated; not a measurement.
{"formula": "SrCu2Ge", "space_group": "P6_3/mmc", "property": "Bader charges", "method": {"name": "r²SCAN, with Bader's analysis of the density", "program": "our DFT code", "known_error": "In our tests on over 100 crystals, our DFT code's and VASP's mean charges of an element differed by 0.01 e in the median, and by about 0.3 e at most, in perchlorates, where our DFT code's match a calculation with all the electrons."}, "notes": ["A Bader charge is not an oxidation state: in a salt it's usually smaller, and in an alloy it also counts how the atoms share the space.", "Our own script averages the atoms' charges, and gives any maximum of the density on a bond between two like atoms of a non-metal or metalloid to those atoms.", "Electrons between the atoms, as in an electride, count as an atom's unless the density has a maximum there."], "structure": {"cell": {"a": 4.209, "c": 10.588}, "sites": [["Sr", "2c", "1/3", "2/3", 0.25], ["Cu", "4f", "1/3", "2/3", 0.5383], ["Ge", "2a", 0, 0, 0]], "relaxed_in": "r²SCAN", "starting_structure": "a calculated one from the Alexandria database"}, "values": {"mean_charges_e": {"Sr": 1.36, "Cu": -0.34, "Ge": -0.67}, "mean_basin_volumes_Å3": {"Sr": 20.7, "Cu": 17.9, "Ge": 24.7}}, "ground_state": {"method": "r²SCAN", "program": "our DFT code", "energy_above_hull_meV_per_atom": 66, "magnetic_order": "none"}, "run_times": {"this_property": ["Our DFT code, r²SCAN single point with Bader charges (8 atoms, 720 k-points): 39 s on 4 vCPUs (Intel Xeon)."]}}